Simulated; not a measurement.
{"formula": "Mn2NbAl", "space_group": "Fm-3m", "property": "orbital make-up of the electronic states", "method": {"name": "r²SCAN, with Löwdin's projections of the states", "program": "our DFT code", "known_error": "In our tests on 61 crystals, our DFT code and VASP agreed within 0.05 eV on a centre and 1 point on a share nine times in ten, but another choice of orbitals often changes a share by 10 to 60% of itself, and typically moves a centre by 0.1 eV, or by 0.3 for an early metal's d and 0.7 for a metal's p."}, "notes": ["Our DFT code projects the states on free atoms' orbitals, made orthogonal by Löwdin's method, and our own script averages over energy, so counts and shares are approximate.", "A shell's centre is the mean energy of the middle 80% of its filled states, over all its element's atoms, and its marks are the means around their 10% and 90% points. Its count includes its share of the bonds, so a formally empty shell has one too.", "Energies are from the Fermi level, and states are counted down to −12 eV, or −17 for Nb 4d and Al 3p. A shell may have gaps between its marks, so its centre is a mean and needn't be a level. Weight in a distant band can pull a mark far out, and the centre too.", "Densities of states are of both spins, and are converged to about 5%, except beside narrow peaks and in dips. Those at the Fermi level are averaged over about 0.1 eV, so beside a steep edge they take in its tail.", "The rest of the states lies in shells that aren't named, such as most elements' outer s, or in no orbital, as between the atoms. Most metals' empty p shells aren't projected on, so their neighbours' counts and shares take in part of that weight.", "The remaining notes are on the crystal's structure and ground state.", "r²SCAN can give a metal moments that are too large, or that the real one lacks, and can choose the wrong order.", "r²SCAN's large moments on Mn made several metals' volumes over 5% too large in our tests."], "structure": {"cell": {"a": 6.22}, "sites": [["Mn", "8c", 0.25, 0.25, 0.25], ["Nb", "4a", 0, 0, 0], ["Al", "4b", 0.5, 0.5, 0.5]], "relaxed_in": "r²SCAN", "starting_structure": "a calculated one from the Open Quantum Materials Database"}, "values": {"filled_shells": {"Mn 3d": {"electrons_per_atom": 5.7, "centre_eV": -2.62, "lower_mark_eV": -4.1, "upper_mark_eV": -0.8}, "Nb 4d": {"electrons_per_atom": 4.5, "centre_eV": -2.35, "lower_mark_eV": -4.8, "upper_mark_eV": -0.7}, "Al 3p": {"electrons_per_atom": 2.7, "centre_eV": -3.02, "lower_mark_eV": -5.3, "upper_mark_eV": -0.7}}, "states_at_the_fermi_level_per_eV_per_atom": 0.73, "mean_states_per_eV_per_atom_in_ranges_from_the_fermi_level": {"−1.5 to 0 eV": 0.75, "−0.3 to 0 eV": 0.65, "0 to 0.3 eV": 0.64, "0 to 1.5 eV": 0.68}, "shares_at_the_fermi_level_percent": {"Mn 3d": 52, "Nb 4d": 24, "Al 3p": 11, "the rest": 13}, "states_at_the_fermi_level_per_eV_per_atom_of_its_element": {"Mn 3d": 0.76, "Nb 4d": 0.71, "Al 3p": 0.31}}, "ground_state": {"method": "r²SCAN", "program": "our DFT code", "energy_above_hull_meV_per_atom": 0, "magnetic_order": "ferrimagnetic"}, "notes_on_the_results": {"notes": ["Within 1.5 eV of the Fermi level the density of states, per eV and atom and averaged over about 0.1 eV, is highest (0.98) at −0.90 eV. Within 1.5 eV of the Fermi level it is lowest (0.29) at +0.55 eV."]}, "run_times": {"this_property": ["Our DFT code, r²SCAN single point with density of states (4 atoms, 10×10×10 k-mesh, 18×18×18 k-mesh for the density of states, spin-polarised): 26 s on 4 vCPUs (AMD EPYC)."]}}